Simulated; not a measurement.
{"formula": "CaSnO3", "space_group": "Pnma", "property": "lattice thermal conductivity", "of": {"temperature_K": 300}, "method": {"name": "the phonons' Boltzmann equation with three-phonon, four-phonon and isotope scattering, and wave-like tunnelling between branches, on forces from r²SCAN", "program": "The DFT code, phono3py 4.13 and FourPhonon 1.3, with our own scripts for the force constants", "known_error": "In our test of r²SCAN near 300 K on 44 crystals that are bonded in three dimensions, it lay typically 13% above single crystals' measured values and 50% above polycrystals', and one in ten was off by a factor of 2."}, "notes": ["The conductivity is a mean over directions, for the perfect lattice as it is at 0 K, whether or not that survives to this temperature.", "The force constants were fitted to the forces in 70 randomly displaced supercells, with Born charges found by perturbation theory with r²SCAN.", "The strongest bonds set the cubic forces' share, which says little of a loosely held atom.", "The carriers' medians are weighted by the heat that each mode carries, and that of the free path needn't be the product of the other two. These medians follow whichever modes still carry the heat, so more scattering can raise them.", "Branches are counted from the lowest at each wavevector.", "The phonons' mesh has 315 wavevectors, and a listed mode's share of the heat is that of all its equivalent wavevectors together. The modes nearest Γ also stand for the longer waves that the mesh misses, so their shares, and those of the lowest frequencies, depend on the mesh.", "Tunnelling between branches is in the conductivity, and is left out of the shares of the heat and of the medians. Tunnelling isn't calculated again for any figure in grains, with one isotope or without four-phonon scattering.", "The grains' walls are taken to scatter every phonon.", "Wavevectors q are in the reciprocal axes of the conventional cell.", "The values leave out spin–orbit coupling.", "The remaining notes are on the crystal's structure and ground state.", "The gap in r²SCAN is typically 20 to 30% too narrow, by our tests."], "structure": {"cell": {"a": 5.684, "b": 7.894, "c": 5.513}, "sites": [["Ca", "4c", 0.0533, 0.25, 0.4859], ["Sn", "4a", 0, 0, 0], ["O", "4c", 0.4615, 0.25, 0.6034], ["O", "8d", 0.2012, 0.5542, 0.6978]], "relaxed_in": "r²SCAN", "starting_structure": "a measured one from the Crystallography Open Database"}, "values": {"conductivity_W_per_m_K": 6.8, "conductivity_by_axis_W_per_m_K": {"a": 6.5, "b": 6.9, "c": 6.8}, "isotopically_pure_conductivity_W_per_m_K": 6.8, "conductivity_in_100_nm_grains_W_per_m_K": 4.7, "lattice_thermal_diffusivity_mm2_per_s": 2.6, "isochoric_heat_capacity_MJ_per_m3_K": 2.64, "heat_carriers": {"median_free_path_nm": 36, "median_speed_km_per_s": 3.6, "median_lifetime_ps": 8.8, "percent_of_heat_capacity_that_carries_half_the_heat": 0.69}, "frequency_below_which_heat_is_carried_cm-1": {"50%": 77, "90%": 270}, "percent_of_heat_by_frequency_cm-1": {"0 to 50": 25, "50 to 100": 42, "100 to 150": 12, "150 to 200": 6, "200 to 250": 4, "250 to 300": 3, "300 to 350": 2, "350 to 400": 1, "400 to 450": 1, "over 450": 5}, "percent_of_heat_by_branch": {"1": 24, "2": 20, "3": 27, "4": 3, "5": 2, "6": 1, "7 to 60": 23}, "modes_that_carry_the_most_heat": [{"branch": 3, "at": "q = (1/7, 0, 0)", "equivalent_wavevectors": 2, "frequency_cm-1": 61, "speed_km_per_s": 7.0, "lifetime_ps": 28, "percent_of_heat": 4.6}, {"branch": 3, "at": "q = (0, 0, 1/9)", "equivalent_wavevectors": 2, "frequency_cm-1": 46, "speed_km_per_s": 6.7, "lifetime_ps": 35, "percent_of_heat": 3.9}, {"branch": 1, "at": "q = (0, 0, 1/9)", "equivalent_wavevectors": 2, "frequency_cm-1": 25, "speed_km_per_s": 3.7, "lifetime_ps": 95, "percent_of_heat": 3.3}, {"branch": 3, "at": "q = (0, 1/5, 0)", "equivalent_wavevectors": 2, "frequency_cm-1": 60, "speed_km_per_s": 6.9, "lifetime_ps": 20, "percent_of_heat": 3.3}, {"branch": 3, "at": "q = (0, 1/5, 1/9)", "equivalent_wavevectors": 4, "frequency_cm-1": 73, "speed_km_per_s": 6.5, "lifetime_ps": 14, "percent_of_heat": 3.0}, {"branch": 3, "at": "q = (1/7, 0, 1/9)", "equivalent_wavevectors": 4, "frequency_cm-1": 77, "speed_km_per_s": 6.9, "lifetime_ps": 11, "percent_of_heat": 2.8}, {"branch": 3, "at": "q = (1/7, 1/5, 0)", "equivalent_wavevectors": 4, "frequency_cm-1": 85, "speed_km_per_s": 6.7, "lifetime_ps": 11, "percent_of_heat": 2.7}, {"branch": 1, "at": "q = (0, 1/5, 1/9)", "equivalent_wavevectors": 4, "frequency_cm-1": 42, "speed_km_per_s": 3.7, "lifetime_ps": 32, "percent_of_heat": 2.4}], "heat_capacity_weighted_anharmonic_linewidth_percent_of_frequency": 2.0, "cubic_forces_at_classical_thermal_displacements_percent_of_harmonic": 15, "four_phonon_percent_of_heat_carrying_phonons_scattering": 14, "tunnelling_percent_of_conductivity": 8}, "measured": ["Measured: thermal conductivity 0.0302 W/(cm K) (317.9 K, specimen density 5.08 g/cm3, 0.57% water absorption, second run).", "Measured: thermal conductivity 0.0327 W/(cm K), or 3.27 W/(m K) (ceramic, 318.7 K, sample density 5.08 g/cm3, water absorption 0.57%, longitudinal heat flow).", "Measured: thermal conductivity 0.03 W/(cm K) (337.4 K, specimen density 5.08 g/cm3, 0.57% water absorption, second run).", "Measured: thermal conductivity 0.03 W/(cm K) (ceramic, 337.4 K, sample density 5.08 g/cm3, water absorption 0.57%, longitudinal heat flow).", "Measured: thermal conductivity 0.0302 W/(cm K), or 3.02 W/(m K) (317.9 K, specimen density 5.08 g/cm3, 0.57% water absorption, second run).", "Measured: thermal conductivity 0.03 W/(cm K), or 3 W/(m K) (ceramic, 337.4 K, sample density 5.08 g/cm3, water absorption 0.57%, longitudinal heat flow).", "Measured: thermal conductivity 0.0302 W/(cm K) (ceramic, 317.9 K, sample density 5.08 g/cm3, water absorption 0.57%, longitudinal heat flow)."], "ground_state": {"method": "r²SCAN", "program": "dft", "energy_above_hull_meV_per_atom": 0, "magnetic_order": "none"}, "notes_on_the_results": {"notes": ["The conductivity would be 18% higher without four-phonon scattering, and unchanged in the relaxation-time approximation.", "Our own correction for the longest sound waves, which phono3py's mesh samples poorly, gives 16% of the conductivity.", "A separate calculation of its harmonic spectrum, by frozen waves, found no imaginary mode at its own wavevectors."]}, "run_times": {"this_property": ["Drawing of randomly displaced supercells: 2 s on 4 vCPUs (Intel Xeon).", "r²SCAN single point, 74 runs: from 7 s (60 atoms, 2×2×2 k-mesh) to 81 s (100 atoms, 2×2×2 k-mesh) on 16 vCPUs, summing to 23 min.", "r²SCAN DFPT permittivity and Born charges with their ground state (20 atoms, 36 k-points, 144-point k-mesh for the field's response in a reduced basis): 3.0 min on 16 vCPUs (AMD EPYC).", "phono3py and FourPhonon, phonon Boltzmann transport with three-phonon scattering and randomly sampled four-phonon processes, after a fit of force constants to given forces (20 atoms, 315 three-phonon q-points): 5.0 min on 16 vCPUs (Intel Xeon).", "Together these used 8.3 vCPU-hours."]}}